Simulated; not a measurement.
{"formula": "AlPO4", "space_group": "C222_1", "property": "infrared spectrum", "method": {"name": "r²SCAN, from the harmonic vibrations at Γ and the Born charges", "program": "dft", "known_error": "In our tests of r²SCAN on 200 measured infrared and Raman lines of 41 crystals, half of the frequencies were within 1.6% and nine in ten within 7%, soft ones worst, but no intensity was compared with a measurement."}, "notes": ["By symmetry, the optical modes are 8A, seen in Raman spectra alone; and 9B1 + 8B2 + 8B3, seen in both Raman and infrared spectra.", "Only a few kinds of bond are examined in naming a mode's motion, so it may also stretch others.", "The lines are at their harmonic, transverse frequencies. Stability away from Γ wasn't calculated. Intensities are areas, averaged over directions and for a mole of the formula as it's written. A relative one has the largest as 100, and is null where symmetry forbids the line. Brackets give the direction of the field that is absorbed. Only the main shares of the kinetic energy are given.", "The remaining notes are on the crystal's structure and ground state.", "The gap in r²SCAN is typically 20 to 30% too narrow, by our tests."], "caution": "Some of these results are doubtful; see the notes after them.", "values": {"infrared_active_lines": 25, "strongest_line_cm-1": 1111, "its_intensity_km_per_mol": 1046, "total_intensity_km_per_mol": 4412, "highest_polar_longitudinal_frequency_cm-1": 1259, "lines": [{"frequency_cm-1": 47, "symmetry": "B1 (∥ c)", "relative_intensity": 0, "raman_active": true, "kinetic_energy": "O 97%", "motion": "turns PO₄ groups"}, {"frequency_cm-1": 107, "symmetry": "B1 (∥ c)", "relative_intensity": 0, "raman_active": true, "kinetic_energy": "O 65%, P 18%, Al 18%"}, {"frequency_cm-1": 128, "symmetry": "B3 (∥ a)", "relative_intensity": 0, "raman_active": true, "kinetic_energy": "O 85%", "motion": "turns PO₄ groups"}, {"frequency_cm-1": 147, "symmetry": "B2 (∥ b)", "relative_intensity": 0, "raman_active": true, "kinetic_energy": "O 87%", "motion": "turns PO₄ groups"}, {"frequency_cm-1": 186, "symmetry": "B3 (∥ a)", "relative_intensity": 0, "raman_active": true, "kinetic_energy": "O 100%", "motion": "turns PO₄ groups"}, {"frequency_cm-1": 188, "symmetry": "A", "relative_intensity": null, "raman_active": true, "kinetic_energy": "O 52%, P 31%, Al 17%", "motion": "shifts PO₄ groups"}, {"frequency_cm-1": 230, "symmetry": "B1 (∥ c)", "relative_intensity": 3, "raman_active": true, "kinetic_energy": "O 79%"}, {"frequency_cm-1": 277, "symmetry": "A", "relative_intensity": null, "raman_active": true, "kinetic_energy": "O 91%", "motion": "turns PO₄ groups"}, {"frequency_cm-1": 351, "symmetry": "B2 (∥ b)", "relative_intensity": 0, "raman_active": true, "kinetic_energy": "O 99%", "motion": "bends PO₄ groups"}, {"frequency_cm-1": 353, "symmetry": "B3 (∥ a)", "relative_intensity": 0, "raman_active": true, "kinetic_energy": "O 81%, P 18%"}, {"frequency_cm-1": 374, "symmetry": "B2 (∥ b)", "relative_intensity": 11, "raman_active": true, "kinetic_energy": "O 63%, Al 37%"}, {"frequency_cm-1": 378, "symmetry": "A", "relative_intensity": null, "raman_active": true, "kinetic_energy": "O 84%, Al 16%", "motion": "bends PO₄ groups"}, {"frequency_cm-1": 387, "symmetry": "A", "relative_intensity": null, "raman_active": true, "kinetic_energy": "O 85%, Al 15%", "motion": "bends PO₄ groups"}, {"frequency_cm-1": 398, "symmetry": "B1 (∥ c)", "relative_intensity": 0, "raman_active": true, "kinetic_energy": "Al 46%, O 44%"}, {"frequency_cm-1": 443, "symmetry": "B3 (∥ a)", "relative_intensity": 33, "raman_active": true, "kinetic_energy": "O 52%, Al 42%"}, {"frequency_cm-1": 482, "symmetry": "A", "relative_intensity": null, "raman_active": true, "kinetic_energy": "O 89%", "motion": "bends PO₄ groups"}, {"frequency_cm-1": 488, "symmetry": "B1 (∥ c)", "relative_intensity": 23, "raman_active": true, "kinetic_energy": "O 61%, Al 31%", "motion": "bends PO₄ groups"}, {"frequency_cm-1": 491, "symmetry": "B2 (∥ b)", "relative_intensity": 24, "raman_active": true, "kinetic_energy": "O 81%", "motion": "bends PO₄ groups"}, {"frequency_cm-1": 560, "symmetry": "B2 (∥ b)", "relative_intensity": 4, "raman_active": true, "kinetic_energy": "Al 72%, O 24%"}, {"frequency_cm-1": 617, "symmetry": "B3 (∥ a)", "relative_intensity": 4, "raman_active": true, "kinetic_energy": "O 53%, P 43%", "motion": "bends PO₄ groups"}, {"frequency_cm-1": 711, "symmetry": "B1 (∥ c)", "relative_intensity": 10, "raman_active": true, "kinetic_energy": "Al 40%, P 32%, O 28%", "motion": "stretches Al–O"}, {"frequency_cm-1": 715, "symmetry": "A", "relative_intensity": null, "raman_active": true, "kinetic_energy": "Al 38%, O 31%, P 31%", "motion": "stretches Al–O"}, {"frequency_cm-1": 717, "symmetry": "B2 (∥ b)", "relative_intensity": 1, "raman_active": true, "kinetic_energy": "Al 38%, O 34%, P 29%", "motion": "stretches Al–O"}, {"frequency_cm-1": 728, "symmetry": "B1 (∥ c)", "relative_intensity": 7, "raman_active": true, "kinetic_energy": "O 35%, P 33%, Al 32%", "motion": "bends PO₄ groups"}, {"frequency_cm-1": 739, "symmetry": "B3 (∥ a)", "relative_intensity": 4, "raman_active": true, "kinetic_energy": "O 41%, P 30%, Al 29%", "motion": "bends PO₄ groups"}, {"frequency_cm-1": 1106, "symmetry": "A", "relative_intensity": null, "raman_active": true, "kinetic_energy": "O 70%, P 29%", "motion": "stretches P–O antisymmetrically"}, {"frequency_cm-1": 1109, "symmetry": "B1 (∥ c)", "relative_intensity": 25, "raman_active": true, "kinetic_energy": "O 69%, P 30%", "motion": "stretches P–O antisymmetrically"}, {"frequency_cm-1": 1111, "symmetry": "B3 (∥ a)", "relative_intensity": 96, "raman_active": true, "kinetic_energy": "O 68%, P 31%", "motion": "stretches P–O antisymmetrically"}, {"frequency_cm-1": 1111, "symmetry": "B2 (∥ b)", "relative_intensity": 100, "raman_active": true, "kinetic_energy": "O 68%, P 31%", "motion": "stretches P–O antisymmetrically"}, {"frequency_cm-1": 1112, "symmetry": "B1 (∥ c)", "relative_intensity": 71, "raman_active": true, "kinetic_energy": "O 68%, P 31%", "motion": "stretches P–O antisymmetrically"}, {"frequency_cm-1": 1119, "symmetry": "A", "relative_intensity": null, "raman_active": true, "kinetic_energy": "O 99%", "motion": "stretches P–O symmetrically"}, {"frequency_cm-1": 1143, "symmetry": "B2 (∥ b)", "relative_intensity": 2, "raman_active": true, "kinetic_energy": "O 91%", "motion": "stretches P–O symmetrically"}, {"frequency_cm-1": 1227, "symmetry": "B3 (∥ a)", "relative_intensity": 5, "raman_active": true, "kinetic_energy": "O 67%, P 33%", "motion": "stretches P–O antisymmetrically"}]}, "structure": {"cell": {"a": 7.096, "b": 7.111, "c": 6.996}, "sites": [["Al", "4a", 0.1974, 0, 0], ["P", "4b", 0, 0.3043, 0.25], ["O", "8c", 0.0541, 0.1828, 0.0784], ["O", "8c", 0.1662, 0.4286, 0.3067]], "relaxed_in": "r²SCAN", "starting_structure": "a calculated one from the Materials Project"}, "ground_state": {"method": "r²SCAN", "program": "dft", "energy_above_hull_meV_per_atom": 8, "magnetic_order": "none"}, "notes_on_the_results": {"notes": ["The second strongest line, at 1111 cm⁻¹, is 96% as strong as the strongest, so a small error could make them change places.", "The Born charges, as means over directions and each element's atoms, are 2.86 for Al, 3.52 for P and −1.60 for O. A line's dipole needn't follow from the mean Born charges, since their principal values run from −2.74 to −0.98 for O.", "The remaining notes are on the crystal's structure and ground state.", "The crystal lies 8 meV per atom above another structure of this formula, a measured one (COD 9010367) in space group P3_121."]}, "run_times": {"this_property": ["r²SCAN DFPT Γ-point phonons, permittivity and Born charges with their ground state (12 atoms, 72 k-points, further k-points of its own for the field's response): 13 s on 16 vCPUs (AMD EPYC)."]}}